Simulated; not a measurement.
{"formula": "Zr6Os7Ga16", "space_group": "Fm-3m", "property": "orbital make-up of the electronic states", "method": {"name": "r²SCAN, with Löwdin's projections of the states", "program": "our DFT code", "known_error": "In our tests on 61 crystals, our DFT code and VASP agreed within 0.05 eV on a centre and 1 point on a share nine times in ten, but another choice of orbitals often changes a share by 10 to 60% of itself, and typically moves a centre by 0.1 eV, or by 0.3 for an early metal's d and 0.7 for a metal's p."}, "notes": ["Our DFT code projects the states on free atoms' orbitals, made orthogonal by Löwdin's method, and our own script averages over energy, so counts and shares are approximate.", "A shell's centre is the mean energy of the middle 80% of its filled states, over all its element's atoms, and its marks are the means around their 10% and 90% points. Its count includes its share of the bonds, so a formally empty shell has one too.", "Energies are from the Fermi level, and states are counted down to −12 eV, or −17 for Zr 4d, Ga 4s and Ga 4p. A shell may have gaps between its marks, so its centre is a mean and needn't be a level. Weight in a distant band can pull a mark far out, and the centre too.", "Densities of states are of both spins, and are converged to about 5%, except beside narrow peaks and in dips. Those at the Fermi level are averaged over about 0.1 eV, so beside a steep edge they take in its tail.", "The rest of the states lies in shells that aren't named, such as most elements' outer s, or in no orbital, as between the atoms. Most metals' empty p shells aren't projected on, so their neighbours' counts and shares take in part of that weight.", "These states are calculated without spin–orbit coupling, which would split Os 5d."], "structure": {"cell": {"a": 12.357}, "sites": [["Zr", "24e", 0.2823, 0, 0], ["Os", "4a", 0, 0, 0], ["Os", "24d", 0, 0.25, 0.25], ["Ga", "32f", 0.1238, 0.1238, 0.1238], ["Ga", "32f", 0.3448, 0.3448, 0.3448]], "relaxed_in": "r²SCAN", "starting_structure": "a calculated one from the Materials Project"}, "values": {"filled_shells": {"Zr 4d": {"electrons_per_atom": 3.1, "centre_eV": -2.49, "lower_mark_eV": -6.6, "upper_mark_eV": -0.4}, "Os 5d": {"electrons_per_atom": 7.2, "centre_eV": -2.61, "lower_mark_eV": -5.3, "upper_mark_eV": -0.8}, "Ga 4s": {"electrons_per_atom": 1.0, "centre_eV": -7.42, "lower_mark_eV": -10.2, "upper_mark_eV": -3.7}, "Ga 4p": {"electrons_per_atom": 2.2, "centre_eV": -3.97, "lower_mark_eV": -8.5, "upper_mark_eV": -1.0}}, "states_at_the_fermi_level_per_eV_per_atom": 0.41, "mean_states_per_eV_per_atom_in_ranges_from_the_fermi_level": {"−1.5 to 0 eV": 0.59, "−0.3 to 0 eV": 0.47, "0 to 0.3 eV": 0.45, "0 to 1.5 eV": 0.46}, "shares_at_the_fermi_level_percent": {"Zr 4d": 34, "Os 5d": 33, "Ga 4p": 22, "Ga 4s": 6, "the rest": 5}, "states_at_the_fermi_level_per_eV_per_atom_of_its_element": {"Zr 4d": 0.67, "Os 5d": 0.55, "Ga 4s": 0.043, "Ga 4p": 0.16}}, "ground_state": {"method": "r²SCAN", "program": "our DFT code", "energy_above_hull_meV_per_atom": 103, "magnetic_order": "none"}, "notes_on_the_results": {"notes": ["Within 1.5 eV of the Fermi level the density of states, per eV and atom and averaged over about 0.1 eV, is highest (0.87) at +0.45 eV. It stays above half of that from +0.03 to +0.68 eV. Within 1.5 eV of the Fermi level it is lowest (0.22) at +0.80 eV.", "The remaining notes are on the crystal's structure and ground state.", "Spin–orbit coupling takes the ground state's density of states at the Fermi level from 0.41 to 0.54 per eV per atom."]}, "run_times": {"this_property": ["Our DFT code, r²SCAN single point with density of states (29 atoms, 5×5×5 k-mesh, 9×9×9 k-mesh for the density of states): 39 s on 16 vCPUs (AMD EPYC)."]}}